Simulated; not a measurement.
{"formula": "Ca15NiIr4O24", "space_group": "P2", "property": "magnetic ground state among collinear orders", "method": {"name": "r²SCAN+U (U = 2.4 eV on Ni)", "program": "The DFT code, and the DFT code for spin–orbit coupling, in r²SCAN's locally collinear form", "known_error": "On oxides and halides with a U in our tests, it told rightly whether a magnet has a net moment or is an antiferromagnet in 158 of 184, missed measured ordered moments by 0.3 μB on average, and gave an order to 10 of 11 that really have none. Its competing phases and elements may have used any of our builds. Put on one zero, their energies agreed within 0.13 meV per atom in nine of ten, but about one magnetic run in fifty ended in another state."}, "notes": ["The moments are spins alone, and a site's is that within a sphere whose radius is about 0.4 of its atom's shortest bond. That holds only a third to three quarters of a 4d or 5d ion's spin.", "A label such as Ir1 counts that element's sites, in the structure's order.", "The values with spin–orbit coupling rest on a further run, with no atom moved and the spins started along c. All the others leave it out.", "The ground state's two gaps alone don't show whether spin–orbit coupling has inverted the bands.", "The magnetic orders were compared without spin–orbit coupling, which is strong on Ir, and can change which is lowest."], "caution": "Some of these results are doubtful; see the notes after them.", "values": {"magnetic_order": "ferrimagnetic", "kind_of_order_is_decided_in_this_method": false, "net_moment_μB_per_formula_unit": 2.0, "magnetisation_T": 0.042, "site_moments_μB": {"Ni": -1.66, "Ir1": 0.45, "Ir2": 0.44, "O3": 0.07, "O4": 0.09, "O5": 0.07, "O7": 0.07, "O8": 0.06, "O9": 0.07, "O10": 0.04}, "spin_polarisation_at_fermi_level_percent": -100, "whole_band_gap_of_the_insulating_spin_eV": 2.17, "with_spin_orbit": {"sizes_of_spin_moments_μB": {"Ni": 1.67, "Ir": {"from": 0.1, "to": 0.11}}, "net_spin_moment_μB_per_formula_unit": 1.5}, "without_it_on_the_same_k_points": {"sizes_of_spin_moments_μB": {"Ni": 1.66, "Ir": 0.45}, "net_spin_moment_μB_per_formula_unit": 2.0}, "list_of_orders": [{"order": "the ground state's order (spins opposed in all of the Ir2–Ni pairs at 2.75 Å, all of the Ir1–Ni pairs at 5.40 Å, all at 5.43 Å, all of the Ir2–Ni pairs at 5.49 Å and none of the Ir1–Ir1 pairs at 5.55 Å)", "energy_meV_per_magnetic_atom": -10.6}, {"order": "spins opposed in all of the Ir2–Ni pairs at 2.75 Å, all of the Ir1–Ni pairs at 5.40 Å, all at 5.43 Å, all of the Ir2–Ni pairs at 5.49 Å and half of the Ir1–Ir1 pairs at 5.55 Å", "energy_meV_per_magnetic_atom": -8.5}, {"order": "spins opposed in all of the Ir2–Ni pairs at 2.75 Å, none of the Ir1–Ni pairs at 5.40 Å, all at 5.43 Å, all of the Ir2–Ni pairs at 5.49 Å and none of the Ir1–Ir1 pairs at 5.55 Å", "energy_meV_per_magnetic_atom": -6.5}, {"order": "parallel spins", "energy_meV_per_magnetic_atom": 0}]}, "structure": {"cell": {"a": 6.566, "b": 9.219, "c": 9.131, "beta": 91.58}, "sites": [["Ca", "1a", 0, 0, 0], ["Ca", "1a", 0, 0.3639, 0], ["Ca", "1b", 0, 0.5007, 0.5], ["Ca", "1b", 0, 0.8697, 0.5], ["Ca", "1c", 0.5, 0.1404, 0], ["Ca", "1c", 0.5, 0.5065, 0], ["Ca", "1d", 0.5, 0.6491, 0.5], ["Ca", "2e", 0.1367, 0.6835, 0.1814], ["Ca", "2e", 0.1442, 0.1811, 0.6783], ["Ca", "2e", 0.3618, 0.8247, 0.8124], ["Ca", "2e", 0.3661, 0.3218, 0.3223], ["Ni", "1d", 0.5, 0.0065, 0.5], ["Ir", "2e", 0.25, 0.5035, 0.7498], ["Ir", "2e", 0.2516, 0.0048, 0.2524], ["O", "2e", 0.0478, 0.9396, 0.76], ["O", "2e", 0.0465, 0.4349, 0.2587], ["O", "2e", 0.1749, 0.6787, 0.6301], ["O", "2e", 0.1845, 0.1778, 0.1272], ["O", "2e", 0.1918, 0.6128, 0.9346], ["O", "2e", 0.2072, 0.1145, 0.4372], ["O", "2e", 0.3069, 0.3942, 0.5656], ["O", "2e", 0.3083, 0.8915, 0.0684], ["O", "2e", 0.3262, 0.3255, 0.8683], ["O", "2e", 0.3266, 0.8405, 0.3832], ["O", "2e", 0.4519, 0.0629, 0.7208], ["O", "2e", 0.4534, 0.5754, 0.2421]], "relaxed_in": "r²SCAN+U (U = 2.4 eV on Ni)", "starting_structure": "a calculated one from the Materials Project"}, "ground_state": {"method": "r²SCAN+U", "program": "The DFT code, and the DFT code for spin–orbit coupling, in r²SCAN's locally collinear form", "energy_above_hull_meV_per_atom": 41}, "notes_on_the_results": {"notes": ["By their coarse meshes of k-points, the list's energies can be several meV off.", "The polarisation is averaged over about 0.1 eV, and is negative since it favours the minority spin.", "The magnetic order is undecided, since the lowest states are too close to rank with confidence. One of them has opposed spins and no net moment, and the values are for another. Spins are opposed in all of the Ir2–Ni pairs at 2.75 Å.", "This is the lowest state found from 33 collinear starts. The list's distances and energies, per Ni or Ir atom, are from rougher runs with fewer k-points, on the structure relaxed from parallel spins. With the two compared states relaxed and with the full k-points, this state lies 11.2 meV per Ni or Ir atom below parallel spins. The list leaves out further states, from −6.5 up.", "The electrons with a U may settle in several states, and this is the lowest that a search found in this cell.", "It is a half-metal, with its gap in the majority spin.", "The crystal comes out as a metal with its U, which suits insulators: a U favours moments, and an order of charges or orbitals that would open a gap can be missed.", "That build's U acts on slightly different orbitals, and its runs started from the ground state's moments, but not from its filling of the orbitals. The run with the coupling has a gap of 0.33 eV, and the ground state has none without it, where one under 0.05 eV counts as none. With the coupling, single spins ended up to 67° from their starting order and axis, so its changes include that. The spins' common axis was held where it started, and another may be lower in energy. Of the run without the coupling, the DFT code warned, as it usually does for a metal with a U, that a state with another order of spins, orbitals or charges may be lower and have a gap.", "With spin–orbit coupling, Ir's spin density can point many ways within each atom, and r²SCAN has no unique form for that. The run with it takes the locally collinear form, which follows the spin's direction at each point. The gap and Ir's spin can depend strongly on that choice, and on the code. The projected form, which is the DFT code's default and takes only the spin along one axis, tends to give narrower gaps, and the multicollinear form wider ones. None is known to be the most accurate.", "The integral of the spin density's size, whatever its direction, is 5.87 μB per formula unit with the coupling and 6.03 without it."]}}